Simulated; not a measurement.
{"formula": "Bi3(O2)(PO4)3", "space_group": "C2", "property": "lattice thermal conductivity", "of": {"temperature_K": 300}, "method": {"name": "harmonic phonons by finite displacements in r²SCAN", "program": "Our DFT code for the forces and phonopy 4.13 for the interpolation, with our own scripts for the force constants and sums", "known_error": "In our tests of r²SCAN, 11 of 136 crystals with a measured structure had an imaginary mode, and in 7 crystals whose lowest mode was at 20i to 73i cm⁻¹, VASP's lay within 9 cm⁻¹ of it."}, "notes": ["The vibrations are calculated without spin–orbit coupling, which can shift them with such heavy atoms.", "The remaining notes are on the crystal's structure and ground state.", "Where the moments lie on non-metals, the gap in r²SCAN can be far narrower than a hybrid functional's.", "r²SCAN can choose the wrong magnetic order, or give one to a crystal that really has none."], "caution": "Some of these results are doubtful; see the notes after them.", "structure": {"cell": {"a": 12.227, "b": 7.071, "c": 6.471, "beta": 90.53}, "sites": [["Bi", "2a", 0, 0, 0], ["Bi", "4c", 0.2444, 0.7321, 0.333], ["P", "2b", 0, 0.042, 0.5], ["P", "4c", 0.2217, 0.709, 0.8316], ["O", "4c", 0.0154, 0.4436, 0.0888], ["O", "4c", 0.0607, 0.9203, 0.3398], ["O", "4c", 0.0796, 0.1653, 0.6275], ["O", "4c", 0.1214, 0.7712, 0.9569], ["O", "4c", 0.1879, 0.1747, 0.0052], ["O", "4c", 0.1974, 0.529, 0.7042], ["O", "4c", 0.2453, 0.3597, 0.3286]], "relaxed_in": "r²SCAN", "starting_structure": "a calculated one from the Alexandria database"}, "values": {"conductivity_W_per_m_K": null}, "ground_state": {"method": "r²SCAN", "program": "our DFT code", "energy_above_hull_meV_per_atom": 17, "magnetic_order": "ferromagnetic", "kind_of_order_is_decided_in_this_method": false}, "notes_on_the_results": {"notes": ["No conductivity was calculated, since the Boltzmann equation needs every phonon to be real.", "There are imaginary modes at 6 of the 6 wavevectors that were calculated. The lowest calculated mode is 50i cm⁻¹ at Γ. It has 97% of its kinetic energy on O. O moves furthest. So the crystal would distort at 0 K, unless zero-point motion prevents it. Heat can make such a structure stable, which harmonic phonons can't show.", "The remaining notes are on the crystal's structure and ground state.", "Learned potentials relaxed some other structures of this formula and put them higher, and DFT didn't calculate them, so one may still be lower.", "The magnetic order is undecided, since the lowest states are too close to rank with confidence."]}, "run_times": {"this_property": ["Our DFT code, r²SCAN single point, 276 runs (spin-polarised): from 12 s (20 atoms, 64 k-points) to 1.8 min (40 atoms, 32 k-points) on 16 vCPUs, summing to 4.2 h.", "Our DFT code, PBEsol single point (20 atoms, 36 k-points, spin-polarised): 24 s on 4 vCPUs (Intel Xeon).", "Our DFT code, PBEsol relaxation, 2 runs (20 atoms, spin-polarised): 22 s (36 k-points, 9 steps) and 25 s (144 k-points, 2 steps) on 16 vCPUs.", "Our DFT code, PBEsol single point with band energies, 3 runs (20 atoms, 144 k-points, spin-polarised): from 21 s (bands at 10 k-points) to 56 s (bands at 87 k-points) on 16 vCPUs, summing to 1.8 min.", "Our DFT code, PBEsol DFPT permittivity and Born charges with their ground state (20 atoms, 50 k-points, further k-points of its own for the field's response, spin-polarised): 84 s on 16 vCPUs (Intel Xeon).", "phonopy, phonon spectrum and thermal properties from given force constants (20 atoms): 6 s on 4 vCPUs (AMD EPYC).", "phonopy, phonon density of states from given force constants (20 atoms): 3 s on 4 vCPUs (AMD EPYC).", "Together these used 68 vCPU-hours."]}}